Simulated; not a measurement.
{"formula": "CaCu2Ge2", "space_group": "I4/mmm", "property": "optical response and colour of a metal", "method": {"name": "r²SCAN", "program": "dft", "known_error": "In our tests on 21 metals, its reflectance near 633 nm missed the measured one by 4 percentage points in the median, but by 19 to 28 in copper, TiN and AuAl₂, and in an earlier test by 38 in VN."}, "notes": ["The spectrum is that of independent particles, without local fields or spin–orbit coupling. The free electrons' damping isn't calculated, but taken as 0.1 eV. The transitions between bands are smeared by 0.1 eV, and their lifetimes, which would smooth peaks and dips, are left out.", "A reflectance is a flat surface's at normal incidence, and the colour is that of its mirror reflection in daylight. They and ε are means over polarisations. The film is free-standing and has that mean ε, and the sunlight is AM1.5G. The sphere is far smaller than the wavelength, and a value for a range is a mean over photon energy. The dip is the lowest clear local minimum from 390 to 750 nm, and its place is only rough.", "r²SCAN puts the filled d bands of Cu too high, so any transitions from them begin too low, in a true metal by some tenths of an eV.", "The lowest plasmon is taken as the first energy at which ε₁ rises through zero with an ε₂ under 2, or under 5 if that zero is sharp. The strongest peak of energy loss can lie far higher. Over 8 eV ε₁ often grazes zero, so the plasmon can be many eV wide, and another zero could have counted. Its energy hasn't been tested against measurement."], "values": {"unscreened_plasma_energy_of_free_electrons_eV": 5.99, "least_unscreened_plasma_energy_over_polarisations_eV": 5.47, "polarisation_of_plasmon_and_onset": "along c", "lowest_plasmon_eV": 15.23, "interband_onset_eV": null, "reflectance_percent": {"450 nm": 41, "550 nm": 36, "633 nm": 36, "650 nm": 36}, "permittivity_at_633_nm": {"ε1": 1.7, "ε2": 8.7}, "dip_in_reflectance": {"wavelength_nm": 650, "reflectance_percent": 36}, "interband_ε2": {"0.5 eV": 24, "0.75 eV": 20, "1 eV": 12, "1.25 eV": 9.8, "1.5 eV": 8.1, "2 eV": 8.9, "3 eV": 14, "5 eV": 7.7}, "colour_CIELAB": {"L*": 67, "a*": 3, "b*": -5, "C*": 6}, "sunlight_absorbed_by_an_opaque_piece_percent": 43, "daylight_through_a_10_nm_film_percent": 42, "width_of_hyperbolic_range_eV": 0.0, "absorption_of_a_small_sphere_in_water_um2_per_um3": {"400 to 700 nm": 17, "700 to 1350 nm": 11}, "mean_interband_ε2_from_800_to_2500_nm": 14}, "structure": {"cell": {"a": 4.114, "c": 10.177}, "sites": [["Ca", "2a", 0, 0, 0], ["Cu", "4d", 0, 0.5, 0.25], ["Ge", "4e", 0, 0, 0.3778]], "relaxed_in": "r²SCAN", "starting_structure": "a calculated one from the Materials Project"}, "ground_state": {"method": "r²SCAN", "program": "dft", "energy_above_hull_meV_per_atom": 0, "magnetic_order": "none"}, "notes_on_the_results": {"notes": ["The free electrons' plasma energy is 5.99 eV (5.5 across c and 6.9 along c). The plasmon is given for light polarised along c, where the crystal conducts best. That polarisation's ε₁ first rises through zero at 1.95 eV, but with an ε₂ of 10 that is too damped to count as a plasmon. The lowest zero that is sharp, or has little loss, is the plasmon at 15.23 eV.", "Up to 8 eV, the mean ε₂ of the transitions between bands has local peaks of 15 at 3.1 eV and 12 at 4.0 eV. For light polarised along c, the ε₂ of the transitions between bands is already over 1 at 0.3 eV, the lowest energy that is looked at, so no onset is given. A clear window, in which it stays under 1 just above the plasmon, is looked for only where the plasmon lies under 5 eV.", "At 633 nm, depending on the polarisation, it reflects 33% across c and 43% along c, a contrast of 10 points.", "Between 0.5 and 5 eV, a small sphere of it in water absorbs with its most prominent peak at 1.76 eV, where its cross-section for each volume is 23 μm² per μm³ and ε is −0.92 + 6.8i for the polarisation that absorbs most. By 5 eV that cross-section has risen further, to 67. The sphere's plasmon needs ε₁ near −3.5 and a small ε₂.", "From 2.18 eV to 3.22 eV, ε₁ is negative for one polarisation and positive for another, and that is the widest of several such stretches. But to count as hyperbolic it has to be larger in size than ε₂ in both, and no such range is 0.05 eV wide. Within that stretch it comes nearest at 3.06 eV, where ε is 5.9 + 17i across c and −3.6 + 11i along c."]}, "run_times": {"this_property": ["r²SCAN single point with independent-particle optics (5 atoms, 864 k-points, 32 empty bands): 4.5 min on 4 vCPUs (AMD EPYC)."]}}